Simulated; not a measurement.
{"formula": "Sc6Co2Te", "space_group": "Immm", "property": "Bader charges", "method": {"name": "r²SCAN, with Bader's analysis of the density", "program": "our DFT code", "known_error": "In our tests on over 100 crystals, our DFT code's and VASP's mean charges of an element differed by 0.01 e in the median, and by about 0.3 e at most, in perchlorates, where our DFT code's match a calculation with all the electrons."}, "notes": ["Sites are numbered by element in the order of the structure's list, and are given only where an element's atoms differ by 0.05 e or more.", "A Bader charge is not an oxidation state: in a salt it's usually smaller, and in an alloy it also counts how the atoms share the space.", "Our own script averages the atoms' charges, and gives any maximum of the density on a bond between two like atoms of a non-metal or metalloid to those atoms.", "Electrons between the atoms, as in an electride, count as an atom's unless the density has a maximum there.", "The values leave out spin–orbit coupling.", "The remaining notes are on the crystal's structure and ground state.", "r²SCAN can give a metal moments that are too large, or that the real one lacks, and can choose the wrong order."], "values": {"mean_charges_e": {"Sc": 1.11, "Co": -2.4, "Te": -1.86}, "charges_of_unlike_sites_e": {"Sc1": 0.9, "Sc2": 1.22, "Sc3": 1.21, "Te1": -1.9, "Te2": -1.82}, "mean_basin_volumes_Å3": {"Sc": 15.4, "Co": 27.0, "Te": 38.4}}, "structure": {"cell": {"a": 8.784, "b": 8.892, "c": 9.458}, "sites": [["Sc", "8l", 0, 0.2893, 0.2365], ["Sc", "8m", 0.1808, 0, 0.1745], ["Sc", "8n", 0.2857, 0.3152, 0], ["Co", "4g", 0, 0.1644, 0], ["Co", "4i", 0, 0, 0.3833], ["Te", "2b", 0, 0.5, 0.5], ["Te", "2d", 0.5, 0, 0.5]], "relaxed_in": "r²SCAN", "starting_structure": "a calculated one from the Alexandria database"}, "ground_state": {"method": "r²SCAN", "program": "our DFT code", "energy_above_hull_meV_per_atom": 86, "magnetic_order": "antiferromagnetic"}, "run_times": {"this_property": ["Our DFT code, r²SCAN single point with Bader charges (36 atoms, 128 k-points, spin-polarised): 9.3 min on 16 vCPUs (AMD EPYC)."]}}